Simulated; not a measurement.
{"formula": "CaSn4", "space_group": "Imma", "property": "orbital make-up of the electronic states", "method": {"name": "r²SCAN, with Löwdin's projections of the states", "program": "our DFT code", "known_error": "In our tests on 61 crystals, our DFT code and VASP agreed within 0.05 eV on a centre and 1 point on a share nine times in ten, but another choice of orbitals often changes a share by 10 to 60% of itself, and typically moves a centre by 0.1 eV, or by 0.3 for an early metal's d and 0.7 for a metal's p."}, "notes": ["Our DFT code projects the states on free atoms' orbitals, made orthogonal by Löwdin's method, and our own script averages over energy, so counts and shares are approximate.", "A shell's centre is the mean energy of the middle 80% of its filled states, over all its element's atoms, and its marks are the means around their 10% and 90% points. Its count includes its share of the bonds, so a formally empty shell has one too.", "Energies are from the Fermi level, and states are counted down to −17 eV. A shell may have gaps between its marks, so its centre is a mean and needn't be a level. Weight in a distant band can pull a mark far out, and the centre too.", "Densities of states are of both spins, and are converged to about 5%, except beside narrow peaks and in dips. Those at the Fermi level are averaged over about 0.1 eV, so beside a steep edge they take in its tail.", "The rest of the states lies in shells that aren't named, such as most elements' outer s, or in no orbital, as between the atoms. Most metals' empty p shells aren't projected on, so their neighbours' counts and shares take in part of that weight.", "The empty d shell of Ca is projected on for the shares, and not for the counts.", "The d shell of Ca is wide enough to take in part of the neighbours' states, so its weight at the Fermi level can be too high.", "These states are calculated without spin–orbit coupling, which would split Sn 5p.", "The remaining notes are on the crystal's structure and ground state.", "r²SCAN puts grey tin, the reference for Sn, about 0.1 eV per atom too far below white tin, the metal (against the real difference in Mehl et al., arXiv:2010.07168). So a metal's formation energy can be about 0.1 eV too high for each Sn atom, as our fit to measured intermetallics also finds, with a wide scatter. That changes its energy above the hull only where elemental Sn is a competing phase."], "caution": "The crystal's structure or ground state is in some doubt; see the notes after the results.", "structure": {"cell": {"a": 4.783, "b": 6.715, "c": 17.099}, "sites": [["Ca", "4e", 0, 0.25, 0.3855], ["Sn", "4a", 0, 0, 0], ["Sn", "4e", 0, 0.25, 0.5869], ["Sn", "8h", 0, 0.031, 0.8075]], "relaxed_in": "r²SCAN", "starting_structure": "a calculated one from the Alexandria database"}, "values": {"filled_shells": {"Sn 5s": {"electrons_per_atom": 1.6, "centre_eV": -6.89, "lower_mark_eV": -9.9, "upper_mark_eV": -2.2}, "Sn 5p": {"electrons_per_atom": 2.6, "centre_eV": -2.99, "lower_mark_eV": -7.8, "upper_mark_eV": -0.6}}, "states_at_the_fermi_level_per_eV_per_atom": 0.43, "mean_states_per_eV_per_atom_in_ranges_from_the_fermi_level": {"−1.5 to 0 eV": 0.47, "−0.3 to 0 eV": 0.43, "0 to 0.3 eV": 0.45, "0 to 1.5 eV": 0.48}, "shares_at_the_fermi_level_percent": {"Sn 5p": 69, "Sn 5s": 13, "Ca 3d": 13, "the rest": 5}, "states_at_the_fermi_level_per_eV_per_atom_of_its_element": {"Ca 3d": 0.28, "Sn 5s": 0.071, "Sn 5p": 0.37}}, "ground_state": {"method": "r²SCAN", "program": "our DFT code", "energy_above_hull_meV_per_atom": 104, "magnetic_order": "none"}, "notes_on_the_results": {"notes": ["Within 1.5 eV of the Fermi level the density of states, per eV and atom and averaged over about 0.1 eV, is highest (0.62) at the upper end of that range. Within 1.5 eV of the Fermi level it is lowest (0.42) at −0.70 eV.", "The remaining notes are on the crystal's structure and ground state.", "Another structure of this formula, one built by analogy in space group Cmcm, lies 27 meV per atom below the crystal."]}, "run_times": {"this_property": ["Our DFT code, r²SCAN single point with density of states, 2 runs (10 atoms, 8×8×8 k-mesh, 14×14×14 k-mesh for the density of states): 34 to 67 s each on 16 vCPUs.", "Of these, the runs added for the analysis of the shells (methods run: r²SCAN) used 18 vCPU-minutes.", "Of these, the runs added for the analysis of the Fermi level (methods run: r²SCAN) used 9.1 vCPU-minutes.", "A calculation may also rest on runs that weren't added for it."]}}